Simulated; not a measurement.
{"formula": "SO3", "space_group": "P2_1/c", "property": "orbital make-up of the electronic states", "method": {"name": "r²SCAN+rVV10, with Löwdin's projections of the states", "program": "our DFT code", "known_error": "In our tests on 61 crystals, our DFT code and VASP agreed within 0.05 eV on a centre and 1 point on a share nine times in ten, but another choice of orbitals often changes a share by 10 to 60% of itself, and typically moves a centre by 0.1 eV, or by 0.3 for an early metal's d and 0.7 for a metal's p."}, "notes": ["Our DFT code projects the states on free atoms' orbitals, made orthogonal by Löwdin's method, and our own script averages over energy, so counts and shares are approximate.", "A shell's centre is the mean energy of the middle 80% of its filled states, over all its element's atoms, and its marks are the means around their 10% and 90% points. Its count includes its share of the bonds, so a formally empty shell has one too.", "Energies are from the valence-band top, and states are counted down to −12 eV. A shell may have gaps between its marks, so its centre is a mean and needn't be a level. Weight in a distant band can pull a mark far out, and the centre too.", "The shares of the highest filled and the lowest empty state are means over any states that are degenerate with them. Those within 0.3 eV can differ, since a flatter band nearby can outweigh that state.", "The remaining notes are on the crystal's structure and ground state.", "The gap in r²SCAN+rVV10 is typically 20 to 30% too narrow, by our tests."], "caution": "Some of these results are doubtful; see the notes after them.", "structure": {"cell": {"a": 6.062, "b": 4.03, "c": 8.85, "beta": 109.95}, "sites": [["S", "4e", 0.1807, 0.024, 0.295], ["O", "4e", 0.0029, 0.2268, 0.6645], ["O", "4e", 0.2868, 0.1961, 0.4403], ["O", "4e", 0.2977, 0.6472, 0.7059]], "relaxed_in": "r²SCAN+rVV10", "starting_structure": "a measured one from the Crystallography Open Database"}, "values": {"filled_shells": {"S 3p": {"electrons_per_atom": 1.5, "centre_eV": -6.34, "lower_mark_eV": -11.1, "upper_mark_eV": -2.1}, "O 2p": {"electrons_per_atom": 4.7, "centre_eV": -2.55, "lower_mark_eV": -7.0, "upper_mark_eV": -0.4}}, "shares_within_0.3_eV_of_the_valence_band_top_percent": {"O 2p": 96, "S 3p": 1, "the rest": 3}, "shares_within_0.3_eV_of_the_conduction_band_bottom_percent": {"O 2p": 33, "S 3p": 2, "the rest": 65}, "shares_of_the_highest_filled_state_percent": {"O 2p": 97, "S 3p": 1, "the rest": 3}, "shares_of_the_lowest_empty_state_percent": {"O 2p": 32, "S 3p": 1, "the rest": 67}}, "ground_state": {"method": "r²SCAN+rVV10", "program": "our DFT code", "energy_above_hull_meV_per_atom": 0, "magnetic_order": "none"}, "notes_on_the_results": {"notes": ["What a shell has below the lowest energy that is counted, as in the 2s bands of N, O and F, is left out, so its count can be short. That limit may run through a band here, so the marks and centres of S 3p may depend on it.", "The rest of the states lies in shells that aren't named, such as most elements' outer s, or in no orbital, as between the atoms. At the conduction-band bottom it is so large that the named shells are a poor description.", "The remaining notes are on the crystal's structure and ground state.", "Its volume ends 8% smaller than in the measured structure from which it began. The calculation leaves out thermal and zero-point expansion."]}, "run_times": {"this_property": ["Our DFT code, r²SCAN+rVV10 single point with density of states (16 atoms, 90 k-points, 980-point k-mesh for the density of states): 15 s on 16 vCPUs (AMD EPYC)."]}}